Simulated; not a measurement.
{"material": "amorphous SiO₂/largely crystalline HfO₂ with an oxide layer of 50% Ga and 50% Tc", "family": "dipole layers between amorphous silica and largely crystalline hafnia", "design": {"dopant": "Ga", "codopant": "Tc", "share": 50}, "added_cations_1e14_per_cm2": {"Ga": 3.63, "Tc": 3.63}, "method": "Learned potentials made this structure. NEP89 quenched the two films, and PET-MAD relaxed them, and then, with every mass set to 25 u, melted the middle of the stack at 5000 K, held it at 3200 K for 4.5 ps, cooled it to 1400 K in 9 ps and then to 100 K, and relaxed it. r²SCAN at 500 eV (PAW, Γ point, dipole correction) then relaxed it for up to 12 steps, towards 0.12 eV/Å. Atoms tagged 0 stayed where the potentials put them, and those tagged 2 moved as one body. The undoped stacks' and crystalline oxides' values were calculated beforehand in the DFT code, with the same PAW files. A threshold shift is the vacuum step of a blank, which is the same stack with a layer of HfO₂, less this stack's. In trials with Tc alone, no chain of bonds joined the silica to the hafnia in 8 of 11 cells. The shift of such a cell is that of two separate faces with the oxide between them, and not of a bonded gate stack.", "check_against_measurements": "This method missed its check: for six elements, differences between mean shifts were 0.32 V off, where 0.25 was allowed and predicting no change gives 0.44. That supports a large change's direction, and not its size. The other quantities are unchecked. No measured shift was compared for Ga. No measured shift was compared for Tc.", "limits": "There is no silicon channel, gate metal or fixed charge, and the layer was put at the interface by hand. The potentials have no explicit long-range electrostatics. PET-MAD's energies favour large dipoles more than r²SCAN's do, so it probably exaggerates differences between layers. The slab's free faces can set its gap. The melt's height is fixed by an assumed volume for each oxide, which the added thickness mostly repeats.", "note": "This is one small glass. Its step scatters from glass to glass by 0.6 to 1.2 V, depending on the layer, so only the mean of many is a prediction. A state's shares are as the DFT code divides it among the atoms, and another division would give other shares.", "zero_of_the_shifts": "The blank only adds HfO₂ to HfO₂, which should shift nothing, yet its vacuum step lies 0.26 ± 0.05 V from that of the stack with no layer, for an unknown cause. So the zero of these shifts is unsure by about that much, and those from the blank were mostly more negative than the measured ones. This layer's mean shift is negative from the blank and positive from the stack with no layer, so the calculation doesn't show which way it moves a threshold.", "threshold_shift_of_all_cells_V": {"mean": -0.066, "standard_error": 0.079, "cells": 108, "mean_from_the_stack_with_no_layer": 0.228}, "r2SCAN": {"vacuum_step_hafnia_less_silica_eV": -1.803, "slab_gap_eV": 1.93, "highest_filled_state_shares": {"Si": 0.0, "O": 0.95, "Hf": 0.02, "Ga": 0.03, "Tc": 0.01}, "lowest_empty_state_shares": {"Si": 0.01, "O": 0.48, "Hf": 0.0, "Ga": 0.01, "Tc": 0.5}, "threshold_shift_V": 0.407, "largest_force_left_eV_per_angstrom": 0.119, "dopants": {"Ga": {"effective_coordination_number": 4.28, "oxygen_bond_angstrom": 1.901, "share_of_its_oxygens_on_Si": 0.06, "share_of_its_oxygens_on_Hf": 0.71}, "Tc": {"effective_coordination_number": 3.89, "oxygen_bond_angstrom": 1.716, "share_of_its_oxygens_on_Si": 0.06, "share_of_its_oxygens_on_Hf": 0.19}}, "Si_O_Si_bridges": 47, "oxygens_on_one_Si": 2, "O_O_bonds": 0}, "structure_from_the_learned_potentials": {"cell_angstrom": [10.5, 10.5, 30.0], "elements": "Si O O Si O O O O O O O O O O Si O O O O Si O Si O Si O O O Si O O Si O Si Si O O O O O Si O O Si Si Si Si Si O O O O O O Si Si O O O Si Si Si Si O O O O O O Si Si O O O O Hf O O Hf Hf O O Hf O O O O O Hf Hf O O Hf Hf O O Hf O O O O O Hf O O O Hf Hf Hf O O Hf O O O Hf O O O O O O O O Hf O Hf Hf Hf Hf O O O O O O O O Hf Hf Hf Hf O O O O Ga O O O O O Ga O O O O O Tc O O Ga Tc O O O O O Tc Ga O Tc O", "tags": "1001111100110100100000001010110110011001000101000001100100111100111110012212212222211111122211212111212122211212122211221122112121112212122211111111111111111111111111111111", "positions_angstrom": [[5.396, 5.318, 9.728], [6.033, 1.217, 6.094], [3.886, 8.082, 8.41], [3.052, 4.322, 11.574], [1.332, 1.134, 11.756], [0.611, 6.581, 11.603], [10.295, 0.304, 9.638], [6.76, 4.569, 10.226], [4.447, 2.524, 7.821], [1.002, 2.716, 5.058], [3.397, 2.85, 12.191], [7.701, 2.301, 11.121], [8.086, 0.843, 7.78], [1.355, 7.875, 9.446], [3.244, 1.565, 8.351], [6.092, 9.52, 7.626], [1.465, 4.166, 11.191], [9.304, 9.105, 7.829], [6.905, 5.936, 5.823], [1.547, 9.244, 5.661], [5.449, 5.414, 8.073], [9.769, 4.477, 8.29], [0.288, 3.91, 7.19], [2.596, 6.413, 5.784], [6.6, 0.344, 12.351], [10.462, 9.365, 5.382], [7.854, 10.263, 10.066], [6.982, 0.121, 6.797], [3.208, 5.444, 12.686], [4.027, 4.596, 10.272], [2.14, 1.703, 5.672], [9.246, 4.537, 11.395], [4.648, 8.05, 11.137], [4.805, 9.402, 8.598], [7.857, 9.764, 5.728], [8.887, 3.385, 9.088], [3.043, 7.879, 11.337], [8.753, 5.523, 7.6], [1.642, 5.239, 5.186], [2.879, 1.504, 11.48], [5.622, 3.816, 5.922], [9.032, 7.354, 5.765], [8.516, 5.862, 6.036], [7.847, 0.713, 11.406], [4.952, 2.414, 6.27], [0.16, 0.145, 11.255], [9.152, 8.893, 6.194], [4.192, 6.049, 5.765], [2.104, 0.169, 5.12], [2.278, 7.878, 5.079], [9.487, 4.816, 5.175], [2.919, 1.793, 9.886], [0.69, 9.16, 11.606], [5.515, 5.344, 6.437], [2.284, 7.912, 8.162], [5.12, 9.303, 10.171], [2.138, 6.531, 7.339], [2.01, 1.713, 7.308], [8.929, 10.373, 8.821], [1.447, 7.858, 11.048], [0.208, 5.15, 10.937], [8.118, 3.722, 10.492], [3.814, 0.082, 8.188], [1.738, 9.137, 7.265], [0.116, 5.346, 9.344], [9.303, 0.46, 12.093], [5.386, 6.753, 10.52], [3.883, 0.349, 12.003], [5.177, 10.239, 12.77], [0.465, 4.179, 5.6], [3.65, 2.209, 5.323], [5.18, 8.625, 12.574], [7.307, 10.082, 24.876], [2.059, 3.071, 24.893], [7.566, 8.352, 20.752], [2.059, 10.076, 24.881], [4.502, 6.568, 24.942], [2.345, 8.298, 20.888], [5.931, 3.072, 23.402], [9.746, 3.075, 24.939], [7.306, 3.079, 24.87], [0.686, 10.077, 23.41], [9.748, 6.579, 24.933], [10.142, 6.705, 17.312], [3.574, 5.21, 19.157], [6.148, 10.054, 21.27], [5.194, 6.613, 17.377], [2.613, 4.472, 17.448], [7.562, 4.713, 20.735], [2.059, 6.579, 24.892], [4.502, 3.066, 24.937], [0.688, 3.078, 23.418], [2.421, 4.889, 20.823], [0.966, 3.19, 21.194], [10.071, 4.826, 23.124], [4.814, 10.11, 19.593], [2.095, 8.324, 22.93], [3.499, 10.095, 21.126], [3.457, 3.014, 20.611], [5.821, 1.444, 19.473], [7.343, 8.326, 22.925], [10.091, 6.522, 19.596], [10.07, 8.328, 23.118], [0.946, 6.537, 21.281], [2.098, 4.829, 22.937], [8.601, 8.327, 24.507], [3.351, 1.319, 24.515], [7.323, 1.35, 20.852], [3.578, 8.358, 19.153], [7.345, 4.834, 22.921], [2.247, 1.284, 20.751], [4.502, 10.069, 24.94], [6.097, 8.432, 19.331], [9.748, 10.077, 24.933], [8.598, 1.326, 24.504], [7.342, 1.327, 22.918], [1.166, 9.881, 17.625], [6.22, 6.603, 21.22], [10.07, 1.33, 23.12], [4.815, 1.32, 23.118], [0.933, 9.94, 21.203], [9.043, 4.807, 19.192], [4.82, 4.823, 23.127], [3.351, 8.318, 24.515], [6.292, 3.118, 21.371], [4.972, 6.611, 19.598], [8.598, 4.826, 24.507], [10.238, 9.842, 19.378], [5.932, 10.072, 23.407], [4.141, 3.169, 17.665], [0.561, 1.264, 19.505], [3.552, 6.643, 21.149], [2.095, 1.331, 22.93], [4.818, 8.32, 23.124], [2.687, 4.313, 15.514], [7.308, 6.578, 24.886], [8.685, 2.767, 20.459], [0.689, 6.577, 23.415], [5.937, 6.573, 23.412], [3.354, 4.82, 24.52], [10.428, 3.249, 19.417], [6.068, 4.753, 19.394], [4.036, 6.86, 14.694], [1.094, 4.969, 19.229], [1.26, 2.906, 17.787], [4.911, 3.172, 19.332], [2.981, 1.301, 16.004], [5.503, 0.535, 17.077], [0.856, 6.404, 14.588], [3.709, 9.005, 16.554], [8.017, 0.884, 15.334], [1.841, 1.133, 17.563], [8.633, 10.248, 20.659], [2.458, 6.626, 17.016], [1.014, 8.094, 19.313], [8.552, 6.478, 15.022], [9.612, 9.167, 15.563], [4.706, 1.241, 15.761], [4.94, 0.086, 14.365], [6.131, 8.349, 15.545], [2.584, 5.632, 14.36], [4.709, 7.655, 16.08], [8.672, 6.516, 21.04], [9.962, 4.36, 15.926], [0.219, 1.233, 15.832], [8.974, 8.212, 19.245], [9.028, 0.267, 17.898], [10.009, 6.026, 15.708], [2.172, 8.269, 17.733], [5.394, 2.665, 15.256], [9.354, 0.238, 16.133], [3.144, 0.778, 18.942]]}, "structure_after_r2SCAN": {"cell_angstrom": [10.5, 10.5, 30.0], "elements": "Si O O Si O O O O O O O O O O Si O O O O Si O Si O Si O O O Si O O Si O Si Si O O O O O Si O O Si Si Si Si Si O O O O O O Si Si O O O Si Si Si Si O O O O O O Si Si O O O O Hf O O Hf Hf O O Hf O O O O O Hf Hf O O Hf Hf O O Hf O O O O O Hf O O O Hf Hf Hf O O Hf O O O Hf O O O O O O O O Hf O Hf Hf Hf Hf O O O O O O O O Hf Hf Hf Hf O O O O Ga O O O O O Ga O O O O O Tc O O Ga Tc O O O O O Tc Ga O Tc O", "tags": "1001111100110100100000001010110110011001000101000001100100111100111110012212212222211111122211212111212122211212122211221122112121112212122211111111111111111111111111111111", "positions_angstrom": [[5.433, 5.31, 9.72], [6.033, 1.217, 6.094], [3.886, 8.082, 8.41], [3.126, 4.296, 11.551], [1.372, 1.112, 11.754], [0.634, 6.566, 11.613], [10.314, 0.313, 9.628], [6.806, 4.581, 10.226], [4.447, 2.524, 7.821], [1.002, 2.716, 5.058], [3.431, 2.831, 12.192], [7.723, 2.29, 11.107], [8.086, 0.843, 7.78], [1.372, 7.865, 9.456], [3.244, 1.565, 8.351], [6.092, 9.52, 7.626], [1.539, 4.191, 11.175], [9.304, 9.105, 7.829], [6.905, 5.936, 5.823], [1.547, 9.244, 5.661], [5.449, 5.414, 8.073], [9.769, 4.477, 8.29], [0.288, 3.91, 7.19], [2.596, 6.413, 5.784], [6.639, 0.321, 12.325], [10.462, 9.365, 5.382], [7.882, 10.247, 10.059], [6.982, 0.121, 6.797], [3.378, 5.404, 12.668], [4.081, 4.552, 10.242], [2.14, 1.703, 5.672], [9.303, 4.49, 11.398], [4.664, 8.04, 11.136], [4.805, 9.402, 8.598], [7.857, 9.764, 5.728], [8.9, 3.372, 9.079], [3.061, 7.869, 11.355], [8.753, 5.523, 7.6], [1.642, 5.239, 5.186], [2.928, 1.469, 11.505], [5.622, 3.816, 5.922], [9.032, 7.354, 5.765], [8.516, 5.862, 6.036], [7.881, 0.704, 11.392], [4.952, 2.414, 6.27], [0.189, 0.141, 11.241], [9.152, 8.893, 6.194], [4.192, 6.049, 5.765], [2.104, 0.169, 5.12], [2.278, 7.878, 5.079], [9.487, 4.816, 5.175], [2.97, 1.752, 9.906], [0.697, 9.15, 11.595], [5.515, 5.344, 6.437], [2.284, 7.912, 8.162], [5.119, 9.302, 10.173], [2.138, 6.531, 7.339], [2.01, 1.713, 7.308], [8.945, 10.376, 8.813], [1.466, 7.846, 11.058], [0.25, 5.137, 10.936], [8.152, 3.711, 10.492], [3.814, 0.082, 8.188], [1.738, 9.137, 7.265], [0.123, 5.335, 9.347], [9.336, 0.461, 12.08], [5.395, 6.745, 10.507], [3.922, 0.337, 12.107], [5.244, 10.2, 12.805], [0.465, 4.179, 5.6], [3.65, 2.209, 5.323], [5.221, 8.589, 12.575], [8.014, 9.648, 24.905], [2.766, 2.637, 24.922], [8.243, 7.93, 20.785], [2.766, 9.642, 24.91], [5.209, 6.134, 24.972], [3.023, 7.865, 20.913], [6.638, 2.637, 23.431], [10.453, 2.641, 24.968], [8.013, 2.644, 24.899], [1.393, 9.642, 23.439], [10.455, 6.144, 24.962], [10.737, 6.279, 17.404], [4.276, 4.727, 19.135], [6.832, 9.634, 21.298], [5.921, 6.29, 17.372], [3.21, 4.077, 17.437], [8.223, 4.289, 20.759], [2.766, 6.144, 24.921], [5.21, 2.632, 24.966], [1.395, 2.644, 23.448], [3.112, 4.454, 20.833], [1.659, 2.762, 21.225], [10.779, 4.392, 23.153], [5.483, 9.675, 19.643], [2.802, 7.89, 22.959], [4.186, 9.66, 21.175], [4.139, 2.579, 20.586], [6.471, 1.02, 19.49], [8.05, 7.892, 22.954], [10.761, 6.102, 19.646], [10.777, 7.893, 23.147], [1.645, 6.11, 21.312], [2.805, 4.394, 22.966], [9.308, 7.892, 24.536], [4.058, 0.885, 24.544], [7.995, 0.931, 20.876], [4.249, 7.939, 19.184], [8.052, 4.4, 22.95], [2.93, 0.851, 20.794], [5.209, 9.634, 24.969], [6.774, 8.008, 19.372], [10.455, 9.642, 24.962], [9.305, 0.892, 24.533], [8.049, 0.893, 22.947], [1.797, 9.474, 17.658], [6.899, 6.143, 21.214], [10.778, 0.895, 23.149], [5.522, 0.885, 23.147], [1.62, 9.514, 21.23], [9.718, 4.387, 19.258], [5.527, 4.388, 23.156], [4.058, 7.884, 24.544], [6.989, 2.69, 21.406], [5.651, 6.171, 19.582], [9.305, 4.392, 24.536], [10.895, 9.431, 19.414], [6.64, 9.638, 23.436], [4.78, 2.706, 17.568], [1.264, 0.846, 19.536], [4.239, 6.198, 21.13], [2.802, 0.897, 22.959], [5.526, 7.886, 23.154], [3.192, 3.985, 15.509], [8.015, 6.143, 24.915], [9.365, 2.325, 20.481], [1.396, 6.143, 23.444], [6.644, 6.138, 23.441], [4.061, 4.385, 24.549], [11.095, 2.83, 19.459], [6.744, 4.289, 19.387], [4.667, 6.429, 14.736], [1.774, 4.552, 19.256], [1.872, 2.506, 17.811], [5.56, 2.737, 19.263], [3.436, 1.042, 16.081], [6.128, 0.353, 16.995], [1.365, 6.178, 14.701], [4.358, 8.606, 16.608], [8.513, 0.378, 15.424], [2.465, 0.718, 17.673], [9.309, 9.827, 20.705], [3.132, 6.218, 17.071], [1.687, 7.678, 19.344], [9.046, 6.112, 15.134], [10.162, 8.692, 15.681], [5.176, 1.156, 15.857], [5.198, -0.014, 14.425], [6.728, 8.039, 15.445], [3.078, 5.373, 14.428], [5.374, 7.296, 16.063], [9.35, 6.099, 21.09], [10.561, 4.01, 15.904], [0.709, 0.782, 15.74], [9.648, 7.799, 19.301], [9.689, -0.096, 17.966], [10.53, 5.684, 15.775], [2.823, 7.871, 17.758], [5.883, 2.514, 15.193], [9.899, -0.209, 16.173], [3.814, 0.341, 18.988]]}, "run_times": ["melt and quench of 2 cells with the learned potential PET-MAD, 64 runs (172 atoms): 3,094 to 6,171 s each on 4 vCPUs (AMD EPYC, Intel Xeon).", "r²SCAN relaxation, 128 runs (172 atoms): 133 to 1,219 s each on 16 vCPUs (AMD EPYC, Intel Xeon).", "HSE06 single point, 4 runs (172 atoms): 680 to 1,584 s each on 16 vCPUs (AMD EPYC, Intel Xeon)."]}